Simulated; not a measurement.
{"step": "CH2CHC(C)O* → CHCHC(C)O* + H*", "face": "Mo(321)", "about": "Part of a network of reactions for the thermal atomic layer deposition of Mo on itself. The slab was cut from the crystal at rev-vdW-DF2's lattice (a = 3.149 Å), and is 8.2 Å thick, with its lowest 45% of atoms held. It has narrow (110) terraces, between close-packed steps. In rev-vdW-DF2's tests of this slab with Cl, CO and an adatom, a finer k-mesh than the energies' moved an energy of adsorption by up to 0.02 eV (0.9%), a wider cell (where the site was the same) by 0.010 eV (0.5%), and more held layers by 0.007 eV (0.4%), where the percentages are of those energies' mean size.", "method": "Plane-wave PAW DFT in our DFT code. rev-vdW-DF2 made the structures and vibrations, from starts that learned potentials proposed, and r²SCAN+rVV10, optB88-vdW and RPBE are single points on those structures. optB88-vdW is close kin to rev-vdW-DF2, so their agreement shows little, and RPBE has no dispersion, so it binds large fragments too weakly. A star marks what is adsorbed. Each fragment is alone in its cell on a clean face, where a film that grows is crowded and rough. Energies are electronic, with no zero-point energy unless they say so. The slab is Mo66, with its lowest 30 atoms held, in a cell of 1.11 nm² by 25 Å, with a dipole correction. Its k-mesh is 2×2 shifted for structures and 3×3 for energies, which are extrapolated from a Gaussian smearing of 0.2 eV. Each energy had a search for lower electronic states. rev-vdW-DF2's also tested for a magnet, and the other methods have spin only where it found one. Wavenumbers are with the slab held still, so by the reduced mass the stretch of a bond to one of its atoms is too low, by up to about half where that atom is much the lighter. Reactants and products are each at their lowest found, and apart, from runs that aren't among those timed here. Atoms count as bonded within 1.22 times the sum of their covalent radii plus 0.1 Å, and hollows of different stacking aren't told apart.", "search": "The learned potential PET-MAD began 18 scans and 40 guesses with the bonds half made, and refined the lowest, which it also tried at 24 other places. Another learned potential climbed from 32 copies of the lowest tops. DFT tried 3 of the lowest paths, and a lower one may exist. Moves between sites and conformers are taken to be faster than the step. One calculator jumped between all these structures, which is the likely cause of any warning on its trajectory's energy.", "known_errors": ["Against 15 barriers of small molecules on Ru, Rh, Ir and NiAl, derived from measurements (three are those of functionals that match molecular beams, one of them RPBE), the mean absolute error was 0.41 eV (46% of the mean size) in rev-vdW-DF2, 0.50 (55%) in r²SCAN+rVV10, 0.35 (39%) in optB88-vdW and 0.16 (18%) in RPBE. On average rev-vdW-DF2 put the 7 from the gas 0.56 eV (77%) too low, the 5 splittings on the surface 0.29 eV (31%) too low and the 3 recombinations 0.28 eV (22%) too high. In rev-vdW-DF2, 29 differences between them of over 0.2 eV (0.87 on average) were 58% off, and 86% had the right sign. So rev-vdW-DF2 missed our pass mark (0.2 eV and 25%, with differences under 50% off and 85% right in sign). RPBE met it. Trends between faces are barely tested. No measured case had a halogen, a precursor or a large ligand, or was on Mo or a silicide.", "A random 162 steps were searched again on PET-MAD alone, about three times as hard and from another seed. In rev-vdW-DF2 its top was over 0.1 eV lower (about 14% of a typical barrier) in 24, and that much higher in 11. Only 10 of the lower ones were converged saddles that lead to the products, and those were at most 0.5 eV lower.", "As a test of the program alone, VASP made r²SCAN+rVV10 single points on the same structures for 1099 steps of smaller fragments without spin. Its barriers differed from our DFT code's by a mean 0.004 eV (0.6% of their mean size), and by at most 0.03."], "outcome": "The top is a saddle that was converged on DFT's forces, with a negative curvature along its mode. DFT relaxations from its two sides gave the structures before and after it. Those could stop at 0.05 eV/Å, so either may be a shelf and no true minimum.", "top_above_the_reactants_eV": {"rev-vdW-DF2": 0.32, "r²SCAN+rVV10": 0.33, "optB88-vdW": 0.46, "RPBE": 0.61, "range": "0.29 eV, 67% of their mean size (0.14 eV without RPBE)"}, "reaction_energy_eV": {"rev-vdW-DF2": -0.57, "r²SCAN+rVV10": -0.62, "optB88-vdW": -0.47, "RPBE": -0.23, "range": "0.39 eV, 83% of their mean size (0.15 eV without RPBE)", "signs": "agree"}, "rates": {"about": "By transition-state theory, at kT/h over the highest in free energy of the top and the two sides, with no tunnelling, diffusion or count of equivalent paths. Where two fragments meet, a constant is per site, and is to be multiplied by both coverages. The adsorbate's atoms vibrate harmonically on a rigid slab, with imaginary modes and those under 50 cm⁻¹ raised to that, which understates the entropy of what is loosely bound.", "°C": [200, 300, 400], "forward": {"rev-vdW-DF2_zero_point_change_to_the_top_eV": -0.18, "rev-vdW-DF2_prefactor_over_the_top_at_300_°C_per_s": "3.3e+12", "log10_rate_constant_per_s": {"rev-vdW-DF2": [10.9, 11.3, 11.5], "r²SCAN+rVV10": [10.8, 11.1, 11.4], "optB88-vdW": [9.4, 10.0, 10.4], "RPBE": [7.8, 8.7, 9.3], "range": [3.1, 2.6, 2.2], "range_without_RPBE": [1.5, 1.3, 1.1]}}, "backward": {"rev-vdW-DF2_zero_point_change_to_the_top_eV": -0.01, "rev-vdW-DF2_prefactor_over_the_top_at_300_°C_per_s": "5.0e+12", "log10_rate_constant_per_s": {"rev-vdW-DF2": [3.2, 4.9, 6.1], "r²SCAN+rVV10": [2.6, 4.4, 5.6], "optB88-vdW": [2.8, 4.5, 5.8], "RPBE": [3.8, 5.4, 6.5], "range": [1.2, 1.0, 0.9], "range_without_RPBE": [0.6, 0.5, 0.5]}}}, "in_rev-vdW-DF2": {"apart": {"CH2CHC(C)O*": "C to 4 Mo; C to 1 Mo (×2); O to 1 Mo; C to 2 Mo", "CHCHC(C)O*": "C to 3 Mo (×2); C to 2 Mo; O to 2 Mo; C to 1 Mo; H to 1 Mo", "H*": "H to 2 Mo"}, "along_the_path": {"before": {"eV_against_the_top_on_the_structures_mesh": -0.13, "parting_C6–H8_Å": 1.17, "bonded": "C to 3 Mo (×3); O to 1 Mo; C to 1 Mo; H to 1 Mo"}, "top": {"eV_against_the_top_on_the_structures_mesh": 0.0, "parting_C6–H8_Å": 1.49, "bonded": "C to 3 Mo (×3); O to 1 Mo; C to 1 Mo; H to 1 Mo"}, "after": {"eV_against_the_top_on_the_structures_mesh": -0.26, "parting_C6–H8_Å": 2.17, "bonded": "C to 3 Mo (×3); O to 1 Mo; C to 1 Mo; H to 1 Mo; H to 3 Mo"}}, "at_the_top": {"bonds_to_the_slab_Å": {"C1–Mo(s)": [2.09, 2.11, 2.17], "C2–Mo(s)": [2.54, 2.58, 2.64], "O3–Mo(s)": [1.99], "C4–Mo(s)": [2.19], "C6–Mo(s)": [2.24, 2.31, 2.35], "H8–Mo(s)": [1.9]}, "own_bonds_Å": {"C1–C2": 1.44, "C2–O3": 1.38, "C2–C4": 1.46, "C4–H5": 1.1, "C4–C6": 1.46, "C6–H7": 1.12}, "bader_charge_e": -2.25, "bader_charges_e": {"C1": -0.83, "C2": 0.41, "O3": -1.05, "C4": -0.17, "H5": 0.07, "C6": -0.53, "H7": 0.02, "H8": -0.17}, "work_function_eV": {"clean": 4.45, "with_it": 4.46}, "d_band_centre_of_the_bonded_atoms_when_clean_eV": -0.19, "largest_move_of_a_slab_atom_Å": 0.16, "wavenumbers_cm-1": "898i 208 265 298 347 395 423 440 500 526 549 613 698 737 862 884 1024 1068 1123 1229 1292 1338 2726 3037", "structure_Å": "C1 0.00 0.00 0.31; C2 -0.92 -0.79 1.09; O3 -0.55 -2.01 1.61; C4 -2.18 -0.27 1.61; H5 -2.43 -0.55 2.65; C6 -3.05 0.64 0.88; H7 -3.74 1.21 1.55; H8 -2.19 1.71 0.29; Mo(s) -1.02 -0.67 -1.48; Mo(s) -0.06 1.86 -0.67; Mo(s) 1.85 -0.11 -0.65; Mo(s) -3.11 -1.42 -0.01; Mo(s) -1.01 -3.25 0.13; Mo(s) -3.03 1.23 -1.35; Mo(s) -5.22 0.43 0.03"}}, "run_times": ["a search for a fragment's poses with the learned potential PET-MAD (74 atoms): 385 s on 16 vCPUs (AMD EPYC).", "a search for a step's saddles with the learned potential PET-MAD (74 atoms): 659 s on 16 vCPUs (Intel Xeon).", "rev-vdW-DF2 search for a saddle and its ends in our DFT code, with the learned potential PET-MAD choosing the steps (74 atoms): 807 s on 16 vCPUs (Intel Xeon).", "rev-vdW-DF2 relaxation of a slab in our DFT code (66 atoms): 29 s on 16 vCPUs (AMD EPYC).", "rev-vdW-DF2 single point on a slab in our DFT code, with a search for lower electronic states, 3 runs (66 to 74 atoms): 16 to 357 s each on 16 vCPUs (AMD EPYC).", "r²SCAN+rVV10 single point on a slab in our DFT code, with a search for lower electronic states, 2 runs (66 to 74 atoms): 117 to 153 s each on 16 vCPUs (AMD EPYC).", "optB88-vdW single point on a slab in our DFT code, with a search for lower electronic states, 2 runs (66 to 74 atoms): 36 to 121 s each on 16 vCPUs (AMD EPYC, Intel Xeon).", "RPBE single point on a slab in our DFT code, with a search for lower electronic states, 2 runs (66 to 74 atoms): 34 to 63 s each on 16 vCPUs (AMD EPYC).", "searches for saddles and their ends with a learned potential, and not DFT (74 atoms): 26 s on one shared H100.", "rev-vdW-DF2 force constants of an adsorbate by finite differences in our DFT code, 2 runs (74 atoms): 360 to 444 s each on 16 vCPUs (AMD EPYC)."]}